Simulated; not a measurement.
{"formula": "Na3AgU2Te6", "space_group": "C2/m", "property": "refractive index and optical absorption", "method": {"name": "r²SCAN+rVV10 by independent particles, moved to HSE06's gap, without excitons, local fields, phonons or spin–orbit coupling", "program": "dft", "known_error": "We have no test on magnets, and in our tests on 54 other crystals with direct gaps over 1.2 eV, it missed the refractive index measured below the gap by 3% on average."}, "notes": ["Spin–orbit coupling, which is left out, splits a partly filled f shell, and may change the gap and this spectrum markedly.", "The onsets share the error of HSE06's gap. We have no test on such magnets, and in our tests on four magnetic dioxides of actinides HSE06 missed the measured gap by 0.3 eV on average.", "The remaining notes are on the crystal's structure and ground state.", "A partly filled 5f shell has several states in r²SCAN, and a calculation can end in one that is up to 0.1 eV per atom above the lowest, with another gap and another ranking of the magnetic orders.", "The ground state's moments on uranium are the spins alone, without the orbital moments that spin–orbit coupling brings. The real moments on uranium, and their order, may be quite different, or they may vanish.", "r²SCAN+rVV10 can choose the wrong magnetic order, or give one to a crystal that really has none."], "caution": "Some of these results are doubtful; see the notes after them.", "structure": {"cell": {"a": 7.576, "b": 13.204, "c": 7.836, "beta": 108.87}, "sites": [["Na", "2a", 0, 0, 0], ["Na", "4g", 0, 0.3343, 0], ["Ag", "2d", 0, 0.5, 0.5], ["U", "4h", 0, 0.1666, 0.5], ["Te", "4i", 0.2414, 0, 0.7373], ["Te", "8j", 0.247, 0.3314, 0.7338]], "relaxed_in": "r²SCAN+rVV10", "starting_structure": "a calculated one from the Alexandria database"}, "values": {"refractive_index_at_long_wavelengths": 3.02, "electronic_permittivity": 9.1, "refractive_index_at_589_nm": 2.58, "refractive_index_at_589_nm_by_polarisation": {"along a": 1.89, "along b": 2.89, "perpendicular to the ab plane": 2.89}, "birefringence_at_long_wavelengths": 0.893, "birefringence_at_589_nm": 1.002, "abbe_number": null, "onset_of_direct_absorption_at_1_per_μm_eV": 1.49, "onset_above_band_gap_eV": 0.05, "onset_of_direct_absorption_at_10_per_μm_eV": 1.49, "direct_absorption_at_589_nm_per_μm": 13, "efficiency_of_an_ideal_solar_cell_0.5_μm_thick_by_direct_absorption_percent": 30.9}, "ground_state": {"method": "r²SCAN+rVV10", "program": "dft", "energy_above_hull_meV_per_atom": 38, "magnetic_order": "antiferromagnetic"}, "notes_on_the_results": {"notes": ["Every transition is moved up by 1.13 eV, which makes the least direct gap 1.49 eV, as in HSE06. The band gap in HSE06 is 1.44 eV, and without phonons nothing is absorbed between the two.", "The transition across r²SCAN+rVV10's least direct gap is weak: its Kane energy 2|p|²/m is 0.16 eV, as a mean over polarisations. Several states lie at each end, and the Kane energy is summed over those at one end. The first transition at that point whose mean Kane energy is 1 eV or more lies 2.75 eV higher. But absorption is strong just above that gap, so the transition across the least direct gap doesn't describe the edge.", "Some polarisation reaches 1 per μm at 1.49 eV, and at 1.58 eV all of them do, a spread of 0.09 eV. The first polarisation lies along a and the last perpendicular to the ab plane, 90° apart.", "Up to 8 eV, the mean ε₂, smoothed by 0.1 eV, has peaks of 15 at 1.6 eV, 8.3 at 4.4 eV and 9.3 at 7.1 eV.", "Light of 589 nm lies above the direct gap, so the index there is the real part of a complex one, which we haven't tested and which can change fast with the wavelength. The mean index rises by 0.7627 from 656 to 486 nm, for an Abbe number of 2.1, which doesn't count, since the crystal absorbs at or near those wavelengths.", "Sunlight (AM1.5G) offers 31.2 mA/cm² above the band gap of 1.44 eV, of which a film 500 nm thick on a mirror, with no reflection at its front, absorbs 29.4. With only the radiative loss of a perfect absorber with that gap, a film's efficiency would be 30.9%. That is as uncertain as the absorption near the edge.", "The shift exceeds the gap that it corrects, so the strength of the absorption near the edge is uncertain. Where that absorption is strong, the index is uncertain too, even at long wavelengths. In a magnet one shift for all transitions is crude, and those within an ion's own shell, which colour many such crystals, are missing. With uranium, spin–orbit coupling could lower the edge by anything from almost nothing to about 1.2 eV, and no value from this spectrum is corrected for that. If p, d or f levels of uranium and Te form a band edge, spin–orbit coupling mixes them, which can brighten a weak or forbidden transition, though not one that parity forbids, and can shrink the spread between polarisations. r²SCAN+rVV10 misplaces the f levels of uranium, so the transitions from or to them are unreliable.", "The remaining notes are on the crystal's structure and ground state.", "The ground state's band edges weren't searched for again with spin–orbit coupling, so its gap with that may be too wide.", "In r²SCAN+rVV10, a gap as narrow as this crystal's is often half the real one, or less."]}, "run_times": {"this_property": ["HSE06 single point with band energies, 2 runs (24 atoms, 12 k-points, bands at 7 k-points, spin-polarised): 61 to 62 min each on 32 vCPUs (Intel Xeon).", "PBEsol+U single point, 2 runs (24 atoms, 4 k-points, spin-polarised): 19 to 82 s each on 4 vCPUs.", "PBEsol+U search for the lowest filling of the orbitals (24 atoms, 4 k-points, spin-polarised, light settings): 42 s on 4 vCPUs (Intel Xeon).", "r²SCAN+rVV10 single point with independent-particle optics, 2 runs (24 atoms, 72 k-points, spin-polarised): 76 s (1 k-point for the optics, 80 empty bands) and 4.5 h (177 empty bands, k·p interpolation between the k-points) on 16 vCPUs.", "Together these used 138 vCPU-hours."]}}